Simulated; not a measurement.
{"formula": "Ca2Cu2Ge3", "space_group": "Cmcm", "property": "relaxed structure and formation energy", "method": {"name": "r²SCAN", "program": "dft", "known_error": "On alloys and other crystals with few anions or none in our tests, it missed measured formation enthalpies by 0.05 eV per atom and volumes by 1.5% on average. Its competing phases and elements may have used any of our builds. Put on one zero, their energies agreed within 0.13 meV per atom in nine of ten, but about one magnetic run in fifty ended in another state."}, "notes": ["A learned potential took the relaxation's first steps, and DFT finished it. No distortion of lower symmetry was looked for, except any that an order of spins or orbitals brings, so the crystal may be unstable against one.", "The hull is built from a list of measured and predicted phases of these elements, in the same method. Most of those were relaxed by a learned potential and then loosely by DFT, which in a few left the potential's cell as it was.", "In our tests the cohesive energies of 22 transition metals missed by 0.4 eV per atom on average, and a compound carries its elements' errors in proportion.", "The states at the Fermi level are averaged over about 0.1 eV.", "A label such as Ca1 counts that element's sites, in the structure's order.", "The formation energy is relative to fcc Ca, fcc Cu and diamond Ge.", "Our list of phases has no other structure of this formula, so none was compared."], "values": {"formation_energy_eV_per_atom": -0.481, "energy_above_hull_meV_per_atom": 32, "cohesive_energy_eV_per_atom": 3.85, "band_gap_eV": 0.0, "states_at_fermi_level_per_eV_per_atom": 0.31, "unenhanced_sommerfeld_coefficient_mJ_per_K2_per_mol_of_atoms": 0.73, "density_g_per_cm3": 5.34, "volume_Å3_per_atom": 18.88, "magnetic_order": "none", "dimensions_of_bonding": 3, "is_polar": false, "nearest_neighbours_Å": {"Ge–Ge": 2.45, "Cu–Ge": 2.47, "Ca–Ge": 2.99}, "neighbours": {"Ca1": "9 Ge (4 at 3.04, 1 at 3.08 and 4 at 3.29 Å) and 4 Cu at 3.47 Å", "Ca2": "6 Ge (2 at 2.99 and 4 at 3.05 Å) and 6 Cu (2 at 3.02 and 4 at 3.07 Å) [2 more Ge at 3.58 Å]", "Cu": "4 Ge (1 at 2.47, 2 at 2.58 and 1 at 2.63 Å), 1 Cu at 2.51 Å and 5 Ca (1 at 3.02, 2 at 3.07 and 2 at 3.47 Å) [2 more Cu at 3.21 Å]", "Ge1": "6 Cu (4 at 2.58 and 2 at 2.63 Å) and 3 Ca (2 at 2.99 and 1 at 3.08 Å) [2 more Ca at 3.58 Å]", "Ge2": "2 Ge at 2.45 and 2.46 Å, 1 Cu at 2.47 Å and 6 Ca (2 at 3.04, 2 at 3.05 and 2 at 3.29 Å)"}, "shortest_distances_of_other_pairs_Å": {"Ca–Ca": 3.87}, "lowest_mixture_of_other_formulas": [{"formula": "CaCu2Ge2", "space_group": "I4/mmm", "share_of_atoms": 0.536, "formation_energy_eV_per_atom": -0.414, "structure_is_from": "the Materials Project"}, {"formula": "Ca3CuGe3", "space_group": "C2/m", "share_of_atoms": 0.25, "formation_energy_eV_per_atom": -0.66, "structure_is_from": "Alexandria"}, {"formula": "Ca2CuGe3", "space_group": "Fmmm", "share_of_atoms": 0.214, "formation_energy_eV_per_atom": -0.593, "structure_is_from": "Alexandria"}], "energy_above_that_mixture_meV_per_atom": 32}, "structure": {"cell": {"a": 4.301, "b": 18.21, "c": 6.749}, "sites": [["Ca", "4c", 0, 0.0564, 0.25], ["Ca", "4c", 0, 0.84, 0.25], ["Cu", "8f", 0, 0.311, 0.5641], ["Ge", "4c", 0, 0.2256, 0.25], ["Ge", "8f", 0, 0.4375, 0.0686]], "relaxed_in": "r²SCAN", "before_relaxation": {"source": "a calculated one from the Alexandria database", "space_group": "Cmcm", "cell": {"a": 4.334, "b": 18.374, "c": 6.818}, "sites": [["Ca", "4c", 0, 0.0559, 0.25], ["Ca", "4c", 0, 0.8402, 0.25], ["Cu", "8f", 0, 0.3101, 0.5629], ["Ge", "4c", 0, 0.2246, 0.25], ["Ge", "8f", 0, 0.437, 0.0678]]}}, "notes_on_the_results": {"notes": ["The relaxed crystal is itself among the listed phases, one from Alexandria.", "No moments survive from a start with parallel spins."]}, "run_times": {"relaxation_and_ground_state": ["The learned potential PET-MAD, first guess at the structure, which DFT may not use (14 atoms): 12 s on 4 vCPUs (Intel Xeon).", "r²SCAN single point, 4 runs (14 atoms): from 21 s (120 k-points, spin-polarised, light settings) to 54 s (360 k-points) on 4 vCPUs (Intel Xeon), summing to 2.2 min.", "r²SCAN relaxation (14 atoms, 162 k-points, 5 steps): 12 s on 16 vCPUs (AMD EPYC).", "r²SCAN single point with band energies (14 atoms, 162 k-points, bands at 166 k-points): 24 s on 4 vCPUs (AMD EPYC 9R45).", "Together these used 15 vCPU-minutes."]}}